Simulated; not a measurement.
{"formula": "CaNpO2(SeO3)2", "space_group": "P-1", "property": "altermagnetism and spin splitting", "method": {"name": "r²SCAN+U (U = 1 eV on Np)", "program": "dft", "known_error": "Its classing of a given order agreed with a second analysis for all 137 antiferromagnets in our tests, so it is as sure as the calculated order and structure."}, "notes": ["These values belong to the calculated collinear order, which may well not be the real one, and another order would have others.", "In the calculated order, spins are opposed in all of the Np–Np pairs at 4.26 Å and in none at 5.57 Å. The real crystal's pattern can be another.", "The values leave out spin–orbit coupling.", "The remaining notes are on the crystal's structure and ground state.", "The moments on neptunium are the spins alone, without the orbital moment, which opposes the spin and is usually as large or larger. The real moments on neptunium, and their order, may be quite different, or they may vanish.", "With spin–orbit coupling a gap in r²SCAN+U is usually too narrow, so it needn't be nearer the real one than the gap without.", "r²SCAN+U can choose the wrong magnetic order, or give one to a crystal that really has none."], "caution": "The crystal's structure or ground state is in some doubt; see the notes after the results.", "values": {"is_altermagnet": false, "largest_spin_moment_within_a_sphere_μB": 0.8}, "structure": {"cell": {"a": 5.565, "b": 6.666, "c": 11.035, "alpha": 103.41, "beta": 93.55, "gamma": 110.96}, "sites": [["Ca", "2i", 0.1691, 0.248, 0.4368], ["Np", "2i", 0.3327, 0.7345, 0.8315], ["Se", "2i", 0.1872, 0.1865, 0.8738], ["Se", "2i", 0.2381, 0.7057, 0.3519], ["O", "2i", 0.0577, 0.6453, 0.9052], ["O", "2i", 0.0571, 0.5181, 0.649], ["O", "2i", 0.1783, 0.904, 0.4552], ["O", "2i", 0.1713, 0.9782, 0.7464], ["O", "2i", 0.3927, 0.4169, 0.8386], ["O", "2i", 0.3942, 0.181, 0.2483], ["O", "2i", 0.3922, 0.1284, 0.9704], ["O", "2i", 0.4282, 0.6245, 0.4361]], "relaxed_in": "r²SCAN+U (U = 1 eV on Np)", "starting_structure": "a guess, made by putting other elements into another crystal's structure, and relaxing or resizing it with learned potentials"}, "ground_state": {"method": "r²SCAN+U", "program": "dft", "energy_above_hull_meV_per_atom": 0, "magnetic_order": "antiferromagnetic", "kind_of_order_is_decided_in_this_method": false}, "notes_on_the_results": {"notes": ["It isn't an altermagnet, since an inversion takes one spin's atoms to the other's, which makes the two spins' bands the same at every k-point. None of the orders that were searched is one.", "The remaining notes are on the crystal's structure and ground state.", "The magnetic order is undecided, since the lowest states are too close to rank with confidence.", "The gap depends on the order: in r²SCAN+U and on the same k-points, another state, with a net moment of 1.0 μB per formula unit, has a gap that is 0.08 eV narrower."]}}